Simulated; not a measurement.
{"formula": "Sr3InP3", "space_group": "Pnma", "property": "surface energy and band edges", "of": {"face": "(0 0 1)", "termination": "Sr, with Sr at 1.40 Å and P at 1.55 Å beneath it as cut"}, "method": {"name": "r²SCAN+rVV10 on a slab, with HSE06 for the band edges that are marked so", "program": "dft", "known_error": "In our tests on ten faces, ionisation energies were on average 0.4 eV off in HSE06 and 0.8 in r²SCAN, and up to 1.1 and 1.7 too low (MgO), and seven faces' affinities 0.3 and 0.4 eV off on average, and up to 0.9 and 1.2; the surface energy is untested."}, "notes": ["Those differ slightly, which adds to the error of any difference between the runs, and can by itself fail a check.", "The band edges are the crystal's own, and leave out the face's states in the gap.", "The cut parts a slightly buckled plane of atoms, and a face that ends in the whole plane can have very different values.", "The slab is bare and stoichiometric. A learned potential (PET-OMat) chose its cut and starting positions, from which r²SCAN+rVV10 relaxed it, with its middle held. A reconstruction may have been missed."], "caution": "The crystal's structure or ground state is in some doubt; see the notes after the results.", "values": {"surface_energy_J_per_m2": 0.69, "ionisation_energy_eV": 2.4, "electron_affinity_eV": 1.34, "ionisation_energy_hse06_eV": 2.56, "electron_affinity_hse06_eV": 1.12, "gap_at_face_eV": 0.77, "empty_surface_states_below_conduction_bottom_eV": 0.29, "tensile_surface_stress_averaged_over_directions_N_per_m": -0.4, "outer_atoms_move_out_from_slab_middle_A": {"Sr": -0.26}}, "structure": {"cell": {"a": 12.818, "b": 4.324, "c": 13.825}, "sites": [["Sr", "4c", 0.0737, 0.25, 0.1045], ["Sr", "4c", 0.2742, 0.25, 0.2935], ["Sr", "4c", 0.3562, 0.25, 0.003], ["In", "4c", 0.0526, 0.25, 0.7018], ["P", "4c", 0.0467, 0.25, 0.3564], ["P", "4c", 0.0952, 0.25, 0.885], ["P", "4c", 0.2416, 0.25, 0.6281]], "relaxed_in": "r²SCAN+rVV10", "starting_structure": "a measured one from the Crystallography Open Database", "slab": {"atoms": 56, "thickness_A": 27.6, "surface_cell": {"a": 4.32, "b": 12.82, "gamma": 90.0}}}, "ground_state": {"method": "r²SCAN+rVV10", "program": "dft", "energy_above_hull_meV_per_atom": 0, "magnetic_order": "none"}, "notes_on_the_results": {"notes": ["The cut breaks 10.8 Sr–P (3.05 to 3.21 Å) bonds per nm², besides 3.6 Sr–P (3.72 Å) contacts, for the two new faces together.", "The remaining notes are on the crystal's structure and ground state.", "Learned potentials relaxed some other structures of this formula and put them higher, and DFT didn't calculate them, so one may still be lower.", "At its size, the gap in r²SCAN+rVV10 is typically 20 to 40% too narrow, by our tests, and can be under half the real one."]}, "run_times": {"this_property": ["The learned potential PET-OMat, first guess at the structure, which DFT may not use (28 atoms): 11 s on 4 vCPUs (AMD EPYC).", "The learned potential PET-OMat, screening and relaxations of candidate slabs, 3 runs (at most 128 atoms): from 84 s (1 face) to 8.8 min (13 faces) on 16 vCPUs (AMD EPYC), summing to 13 min.", "r²SCAN+rVV10 relaxation in a fixed cell, 6 runs (cell with vacuum): from 26 s (28 atoms, 8 k-points, 5 steps) to 2.4 min (84 atoms, 12 k-points, 6 steps) on 16 vCPUs (AMD EPYC), summing to 6.2 min.", "r²SCAN+rVV10 single point, 10 runs: from 13 s (28 atoms, 8 k-points, cell with vacuum) to 77 s (84 atoms, 14 k-points, cell with vacuum) on 16 vCPUs (AMD EPYC), summing to 4.9 min.", "r²SCAN+rVV10 single point, 2 runs (28 atoms): 27 s (20 k-points) and 32 s (3 k-points, cell with vacuum) on 4 vCPUs (AMD EPYC).", "r²SCAN+rVV10 single point with band energies, 4 runs: from 10 s (28 atoms, 24 k-points, bands at 1 k-point) to 3.6 min (84 atoms, 14 k-points, bands at 15 k-points, cell with vacuum) on 16 vCPUs (AMD EPYC), summing to 6.9 min.", "r²SCAN+rVV10 single point with band energies (28 atoms, 12 k-points, bands at 1 k-point): 21 s on 4 vCPUs (AMD EPYC).", "HSE06 single point (28 atoms, 12 k-points): 26 s on 32 vCPUs (AMD EPYC).", "HSE06 single point, 3 runs (cell with vacuum): from 2.7 min (28 atoms, 3 k-points) to 34 min (56 atoms, 4 k-points) on 16 vCPUs (AMD EPYC), summing to 49 min.", "Together these used 22 vCPU-hours.", "These runs were for 3 cuts of its faces together."]}}